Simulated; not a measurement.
{"formula": "V2O5", "space_group": "Cmcm", "property": "point defect", "of": {"defect": "F on O's site", "site": ["O", "8f", 0, 0.0433, 0.1197]}, "method": {"name": "HSE06 supercell at one k-point, with the atoms held where r²SCAN+rVV10 left them after a search in PBEsol, and corrected for its size", "program": "VASP 6.6.1, with our DFT code for the band gap and the permittivities, and pydefect 0.10.1 for the correction"}, "notes": ["Only the nearest neighbours are listed, so longer bonds may be left out.", "In such a compound of V, HSE06's gap may be too wide as well as too narrow, and the levels' depths err with it.", "The remaining notes are on the crystal's structure and ground state.", "In our tests on thirteen oxides of pentavalent V, the gap in r²SCAN was from 13% narrower than the measured one to 30% wider, and more often wider."], "caution": "Some of these results are doubtful; see the notes after them.", "structure": {"cell": {"a": 3.529, "b": 9.737, "c": 11.371}, "sites": [["V", "8f", 0, 0.2031, 0.1047], ["O", "4c", 0, 0.2706, 0.25], ["O", "8f", 0, 0.0433, 0.1197], ["O", "8f", 0, 0.2506, 0.5682]], "relaxed_in": "r²SCAN+rVV10", "starting_structure": "a calculated one from the Alexandria database"}, "values": {"host_band_gap_eV": 3.7, "stable_charges": [1, 0], "transition_levels": [{"charges": "+1/0", "above_valence_band_eV": 2.48, "below_conduction_band_eV": 1.22}]}, "ground_state": {"method": "r²SCAN+rVV10", "program": "our DFT code", "energy_above_hull_meV_per_atom": 58, "magnetic_order": "none"}, "notes_on_the_results": {"notes": ["Charges from +1 to −1 were calculated, in a supercell of 70 atoms whose images lie 9.7 Å apart. There, at one mean-value k-point, away from Γ, VASP relaxed eleven defect structures with PBEsol, and then, with r²SCAN+rVV10, the best at each charge that the defect held. A relaxation stops, often at its first step in the second functional, once it is predicted to gain under 4 meV more in the first or 8 meV in the second, and that gain is counted. One that runs out of steps may have up to 50 meV left. The size correction (after Kumagai and Oba) uses a static permittivity of 3.4 to 17.3 by axis. Of three sites it is on the one that is lowest at a charge of +1, by 0.13 and 0.17 eV in PBEsol. Its other charges were started only there, and on another site its levels may differ.", "VASP then ran HSE06 on two of the defect's structures and on the perfect cell, with the atoms held. Those are the states that were stable in r²SCAN or might become so, and the hybrid hasn't tested any other charge. The valence-band top is the perfect cell's highest level, moved by r²SCAN's step from its k-point to the true top, and the gap of 3.7 eV is HSE06's by our DFT code.", "As the Fermi level rises through the gap, the defect's charge goes from +1 to 0. (+1/0) lies 2.48 eV above the valence-band top and 1.22 eV below the conduction-band bottom. No negative state was found to be stable in the gap.", "Counting from the valence-band top, the study from r²SCAN+rVV10's energies, in the same gap, has (+1/0) at 2.61 eV.", "At a charge of +1, it has 1 V at 1.71 Å, where O had 1 V at 1.57 Å. At a charge of 0, with one unpaired electron and 58% of the atoms' spin on one V, it has 1 V at 1.73 Å, where O had 1 V at 1.57 Å.", "At a charge of 0, HSE06 leaves a force of 2.0 eV/Å, net of any in the perfect cell, on an atom, so that state might gain up to some tenths of an eV by relaxing.", "At a charge of −1 the extra electrons spread widely from each of the search's usual starting structures that settled in PBEsol, whose conduction band lies too low. A DX centre isn't ruled out.", "The remaining notes are on the crystal's structure and ground state.", "The crystal lies 58 meV per atom above another structure of this formula, one from our own calculations in space group P4/n.", "Another structure of this formula, a measured one (COD 2020756) in space group Pmmn, lies 44 meV per atom below the crystal."], "on_the_method": {"known_error": "Twenty donors' levels were 0.13 eV from measured ones on average, but the eight deeper than 0.1 eV were 0.3 off and the worst 1.2."}}, "run_times": {"this_property": ["Our DFT code, r²SCAN single point, 2 runs (14 atoms): 4 s (48 k-points) and 14 s (192 k-points) on 4 vCPUs (AMD EPYC).", "Our DFT code, r²SCAN single point with band energies, 4 runs (14 atoms, 48 k-points): from 6 s (bands at 10 k-points) to 15 s (bands at 77 k-points) on 4 vCPUs (AMD EPYC), summing to 40 s.", "Our DFT code, HSE06 single point with band energies (14 atoms, 54 k-points, bands at 5 k-points): 76 s on 16 vCPUs (AMD EPYC).", "Our DFT code, r²SCAN single point with band energies (14 atoms, 96 k-points, bands at 4 k-points): 9 s on 4 vCPUs (AMD EPYC).", "Our DFT code, r²SCAN DFPT Γ-point phonons, permittivity and Born charges with their ground state (14 atoms, 80 k-points, further k-points of its own for the field's response): 30 s on 16 vCPUs (Intel Xeon).", "pydefect, finite-size charge corrections, 12 runs: 2 to 3 s each on 4 vCPUs (AMD EPYC), summing to 30 s.", "Its runs, timed or not, include those on the perfect crystal, and the semilocal search for the defect's structures."]}}